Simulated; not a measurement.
{"step": "SiH3CH3* → SiH2CH3* + H*", "covered_by": "acac*, 4 in the cell, or 2.6 a nm²", "abbreviations": {"acac": "acetylacetonate, C5H7O2"}, "face": "CoSi(100)", "about": "Part of a network of reactions for the thermal atomic layer deposition of CoSi on itself. The slab was cut from the crystal at rev-vdW-DF2's lattice (a = 4.419 Å), and is 7.5 Å thick, with its lowest 50% of atoms held and Co and Si outermost. In rev-vdW-DF2 it had the lowest surface energy, by only 1 to 3%, of 29 endings of 6 low-index faces that aren't polar, each in its smallest cell, at chemical potentials midway between those of the film's equilibria with its two neighbouring solids. In rev-vdW-DF2's tests of this slab with Cl, CO and an adatom, a finer k-mesh than the energies' moved an energy of adsorption by up to 0.008 eV (0.5%), a wider cell (where the site was the same) by 0.005 eV (0.3%), and more held layers by 0.01 eV (0.7%), where the percentages are of those energies' mean size. The clean slab has no moment in rev-vdW-DF2, but r²SCAN+rVV10 has a magnetic state that is 20 meV an atom lower, which isn't used.", "method": "Plane-wave PAW DFT in our DFT code. rev-vdW-DF2 made the structures and vibrations, from starts that learned potentials proposed, and r²SCAN+rVV10, optB88-vdW and RPBE are single points on those structures. optB88-vdW is close kin to rev-vdW-DF2, so their agreement shows little. RPBE has no dispersion, so it binds large fragments too weakly, to the slab and to each other. A star marks what is adsorbed. Energies are electronic, with no zero-point energy unless they say so. PET-MAD ran with D3 dispersion. The slab is Co64Si64, with its lowest 64 atoms held, in a cell of 1.56 nm² by 25 Å, with a dipole correction. Its k-mesh is 2×2 shifted for structures and 2×2 shifted for energies, which are extrapolated from a Gaussian smearing of 0.2 eV. Each energy had a search for lower electronic states. rev-vdW-DF2's also tested for a magnet, and the other methods have spin only where it found one. In a bond or a structure the slab's atoms are marked (s) and the layer's (l), and z is from the slab's highest atom under the layer alone. Atoms count as bonded within 1.22 times the sum of their covalent radii plus 0.1 Å, and hollows of different stacking aren't told apart. Wavenumbers are with the slab held still, so by the reduced mass the stretch of a bond to one of its atoms is too low, by up to about half where that atom is much the lighter. The layer is held still too, so the stretch of a heavy atom's bond to one of its light atoms can be several times too low. The layer's copies are spectators, and whatever the equation names is added to them. Every structure has that same count, which stay whole on the slab but are arranged anew, and its energy is taken against the layer alone, as its own search arranged it, which needn't be the lowest way. What is added can squeeze the spectators into the rest of a small cell, which can cost more than on a wide face at this coverage. Only a metal atom that is added, bare or in a complex, may bond to spectators, and not if one of its ligands is their like. Any other bond to one counts as another species, and so as another step. Whether such a layer would form, or last at a process's temperature, isn't tested here. Each reactant and product is at its lowest found, in a cell of its own with the whole layer. But SiH3CH3* was sought by landing the free molecule, so a lower form may lie behind a barrier. A path may pass through such a form, and the values still count from the given one.", "the_layer_alone_in_rev-vdW-DF2": {"copies_by_their_bonds": {"C to 1 Co (×3); O to 1 Si (×2)": 1, "C to 1 Co (×2); O to 1 Si (×2)": 1, "C to 1 Co; C to 1 Co and 1 Si; O to 1 Si (×2)": 1, "O to 1 Co; O to 1 Si": 1}}, "search": "The learned potential PET-MAD began 18 scans and 40 guesses with the bonds half made, tried tops in 64 further arrangements of the spectators, and refined the lowest. DFT tried 2 of its lowest paths, and a lower one may exist. Moves between sites, of the spectators too, are taken to be faster than the step.", "known_errors": ["Against 15 barriers of small molecules on Ru, Rh, Ir and NiAl, derived from measurements (three are those of functionals that match molecular beams, one of them RPBE), the mean absolute error was 0.41 eV (46% of the mean size) in rev-vdW-DF2, 0.50 (55%) in r²SCAN+rVV10, 0.35 (39%) in optB88-vdW and 0.16 (18%) in RPBE. On average rev-vdW-DF2 put the 7 from the gas 0.56 eV (77%) too low, the 5 splittings on the surface 0.29 eV (31%) too low and the 3 recombinations 0.28 eV (22%) too high. In rev-vdW-DF2, 29 differences between them of over 0.2 eV (0.87 on average) were 58% off, and 86% had the right sign. So rev-vdW-DF2 missed our pass mark (0.2 eV and 25%, with differences under 50% off and 85% right in sign). RPBE met it. Trends between faces are barely tested. No measured case had a halogen, a precursor or a large ligand, or was on Mo or a silicide.", "That check is of clean faces. Among spectators only two values were checked, water's binding among O on Ru and CO's barrier to burning among O on Rh (with 0.44 of a layer, against the measured 0.5), and the mean absolute error was 0.18 eV (20% of the mean size) in rev-vdW-DF2, 0.33 (37%) in r²SCAN+rVV10, 0.18 (21%) in optB88-vdW and 0.27 (30%) in RPBE. These are too few for a pass.", "A lower arrangement may exist. A fragment that is no step's reactant has seldom had such a start.", "Of 161 random states and tops on covered faces, a search twice as long from another seed found one lower by over 0.1 eV for 29 (18%), by 1.12 eV at most, and only a higher one for 25. It found one for 1 of the 2 that had none.", "In 14 random cases with no spin in the narrower cells, VASP's r²SCAN+rVV10 gave the saddles' heights over their two ends within 0.008 eV of this program's on average (1.0% of their mean size), and 0.04 eV at worst."], "outcome": "The top is a saddle that was converged on DFT's forces, with a negative curvature along its mode. DFT relaxations from its two sides gave the structures before and after it. Those could stop at 0.05 eV/Å, so either may be a shelf and no true minimum.", "top_above_the_reactants_eV": {"covered": {"rev-vdW-DF2": 0.1, "r²SCAN+rVV10": 0.02, "optB88-vdW": 0.14, "RPBE": 0.24, "range": "0.22 eV, 176% of their mean size (0.12 eV without RPBE)"}, "clean": {"rev-vdW-DF2": 0.2, "r²SCAN+rVV10": 0.23, "optB88-vdW": 0.23, "RPBE": 0.22}}, "top_above_the_free_molecule_eV": {"covered": {"rev-vdW-DF2": -0.26, "r²SCAN+rVV10": -0.34, "optB88-vdW": -0.33, "RPBE": 0.37, "range": "0.71 eV, 218% of their mean size (0.08 eV without RPBE)", "signs": "differ, but only by RPBE's"}, "clean": {"rev-vdW-DF2": -1.01, "r²SCAN+rVV10": -1.25, "optB88-vdW": -0.88, "RPBE": -0.3}}, "top_above_the_products_eV": {"covered": {"rev-vdW-DF2": -0.05, "r²SCAN+rVV10": 0.09, "optB88-vdW": -0.18, "RPBE": -0.46, "range": "0.55 eV, 282% of their mean size (0.27 eV without RPBE)"}, "clean": {"rev-vdW-DF2": 0.48, "r²SCAN+rVV10": 0.54, "optB88-vdW": 0.41, "RPBE": 0.39}}, "reaction_energy_eV": {"covered": {"rev-vdW-DF2": 0.15, "r²SCAN+rVV10": -0.07, "optB88-vdW": 0.33, "RPBE": 0.7, "range": "0.77 eV, 246% of their mean size (0.40 eV without RPBE)", "signs": "differ"}, "clean": {"rev-vdW-DF2": -0.27, "r²SCAN+rVV10": -0.32, "optB88-vdW": -0.18, "RPBE": -0.16}}, "rise_of_the_top_from_the_clean_face_eV": {"rev-vdW-DF2": 0.76, "r²SCAN+rVV10": 0.91, "optB88-vdW": 0.55, "RPBE": 0.67, "range": "0.36 eV, 50% of their mean size (0.36 eV without RPBE)", "signs": "agree"}, "rates": {"about": "By transition-state theory, at kT/h over the highest in free energy of the top and the two sides, with no tunnelling, diffusion or count of equivalent paths. Where two fragments meet, a constant is per site, and is to be multiplied by both coverages. The adsorbate's atoms vibrate harmonically on a rigid slab, with imaginary modes and those under 50 cm⁻¹ raised to that, which understates the entropy of what is loosely bound. They leave out the layer's own vibrations and the entropy of its arrangements.", "°C": [200, 300, 400], "forward": {"rev-vdW-DF2_zero_point_change_to_the_top_eV": -0.07, "rev-vdW-DF2_prefactor_over_the_top_at_300_°C_per_s": "2.3e+11", "log10_rate_constant_per_s": {"rev-vdW-DF2": [9.3, 9.6, 9.8], "r²SCAN+rVV10": [11.7, 11.5, 11.4], "optB88-vdW": [7.4, 8.0, 8.4], "RPBE": [3.4, 4.7, 5.6], "range": [8.3, 6.8, 5.8], "range_without_RPBE": [4.3, 3.5, 3.0]}}, "backward": "In every method its free energy only falls, so it's at the theory's ceiling of kT/h, about 1e13 per s.", "from_the_gas": {"about": "Of an ideal gas that is trapped at every collision, and then either leaves or takes this step, on 15 sites a nm². It assumes a free way to where the path begins, which may be a ready hole in the layer, so the real chance may be orders of magnitude lower.", "collisions_per_site_and_s_at_10_Pa": [12000.0, 11000.0, 10000.0], "log10_chance_per_collision_if_the_way_in_is_free": {"rev-vdW-DF2": [-2.6, -2.7, -2.8], "r²SCAN+rVV10": [-0.4, -0.8, -1.2], "optB88-vdW": [-3.2, -3.3, -3.3], "RPBE": [-13.7, -11.9, -10.7], "range": [13.3, 11.1, 9.5], "range_without_RPBE": [2.8, 2.5, 2.1]}}}, "in_rev-vdW-DF2": {"apart": {"SiH3CH3*": "it lies clear of the slab", "SiH2CH3*": "Si to 2 Co and 2 Si; H to 1 Co", "H*": "H to 2 Co"}, "along_the_path": {"before": {"eV_against_the_top_on_the_structures_mesh": -0.05, "parting_Si5–H7_Å": 1.76, "bonded": "Si to 1 Co; H to 1 Co"}, "top": {"eV_against_the_top_on_the_structures_mesh": 0.0, "parting_Si5–H7_Å": 2.13, "bonded": "Si to 1 Co; H to 1 Co"}, "after": {"eV_against_the_top_on_the_structures_mesh": -0.03, "parting_Si5–H7_Å": 2.47, "bonded": "Si to 1 Co; H to 2 Co"}}, "at_the_top": {"bonds_to_the_slab_Å": {"Si5–Co(s)": [2.29], "H7–Co(s)": [1.52]}, "own_bonds_Å": {"C1–H2": 1.1, "C1–H3": 1.1, "C1–H4": 1.1, "C1–Si5": 1.9, "Si5–H6": 1.51, "Si5–H8": 1.51}, "bader_charge_e": -0.08, "bader_charges_e": {"C1": -0.67, "H2": -0.01, "H3": 0.0, "H4": -0.02, "Si5": 2.1, "H6": -0.66, "H7": -0.16, "H8": -0.66}, "work_function_eV": {"the_layer_alone": 3.63, "with_it": 3.28}, "wavenumbers_cm-1": "385i 79 91 144 163 190 282 334 493 627 648 690 854 870 939 1208 1401 1406 1814 2062 2071 2916 2987 3013", "to_the_nearest_spectators_Å": ["H3–O(l) 2.57", "Si5–H(l) 3.26", "Si5–O(l) 3.53"], "structure_Å": "C1 0.00 0.00 3.07; H2 0.93 -0.56 2.89; H3 -0.84 -0.62 2.71; H4 -0.12 0.16 4.15; Si5 0.01 1.66 2.13; H6 1.07 2.50 2.79; H7 1.55 1.44 0.68; H8 -1.26 2.33 2.58; Co(s) 0.26 1.43 -0.13; O(l) -2.93 -1.79 1.80; H(l) -3.09 0.66 1.94; O(l) 0.37 5.12 1.51"}}, "notes": ["SiH3CH3* is bound differently on the clean face (Si to 1 Co and 1 Si; H to 1 Si; H to 1 Co), so the two faces' values are of unlike states.", "Some of the clean face's values are from a cell of another width.", "Where a top lies below the reactants or the products, the barrier is only the rise to the higher of those.", "In RPBE the reactant lies above the free molecule at this structure, so barriers and rates from that state mean little there."], "doubts": ["The barrier to getting through the layer from the gas has no estimate here, and may be what limits this step.", "Some of these results are doubtful; see the notes after them."], "notes_on_the_results": {"doubts": ["On PET-MAD 10 of 40 starts of SiH3CH3* on the clean face broke up, so it may split as it lands. Its state is only the lowest that stayed whole."]}, "run_times": ["a search for a fragment's layers with the learned potential PET-MAD (268 atoms): 9,609 s on 16 vCPUs (AMD EPYC).", "anneals by molecular dynamics, and relaxations with a learned potential, and not DFT (184 atoms): 136 s on one shared H100.", "relaxations with a learned potential, and not DFT (184 atoms): 2 s on one shared H100.", "rev-vdW-DF2 relaxation of a slab in our DFT code, 4 runs (184 atoms): 421 to 984 s each on 16 vCPUs (AMD EPYC).", "rev-vdW-DF2 single point on a slab in our DFT code, with a search for lower electronic states, 4 runs (184 to 192 atoms): 63 to 2,833 s each on 16 vCPUs (AMD EPYC).", "a search for a fragment's poses with the learned potential PET-MAD (136 atoms): 539 s on 16 vCPUs (Intel Xeon).", "a search for a step's saddles with the learned potential PET-MAD, 2 runs (136 to 192 atoms): 1,588 to 3,126 s each on 16 vCPUs (AMD EPYC).", "a search for a fragment's poses among spectators with the learned potential PET-MAD (192 atoms): 2,335 s on 16 vCPUs (AMD EPYC).", "rev-vdW-DF2 search for a saddle and its ends in our DFT code, with the learned potential PET-MAD choosing the steps (192 atoms): 1,694 s on 16 vCPUs (Intel Xeon).", "r²SCAN+rVV10 single point on a slab in our DFT code, with a search for lower electronic states, 2 runs (184 to 192 atoms): 225 to 246 s each on 16 vCPUs (AMD EPYC).", "optB88-vdW single point on a slab in our DFT code, with a search for lower electronic states, 2 runs (184 to 192 atoms): 78 to 81 s each on 16 vCPUs (AMD EPYC, Intel Xeon).", "RPBE single point on a slab in our DFT code, with a search for lower electronic states, 2 runs (184 to 192 atoms): 47 to 103 s each on 16 vCPUs (AMD EPYC, Intel Xeon).", "rev-vdW-DF2 force constants of an adsorbate by finite differences in our DFT code, 2 runs (192 atoms): 882 to 1,619 s each on 16 vCPUs (AMD EPYC, Intel Xeon)."]}